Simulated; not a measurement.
{"formula": "Bi2FePdO6", "space_group": "P2_1/c", "property": "Bader charges", "method": {"name": "r²SCAN+U (U = 2.5 eV on Fe), with Bader's analysis of the density", "program": "our DFT code", "known_error": "In our tests on over 100 crystals, our DFT code's and VASP's mean charges of an element differed by 0.01 e in the median, and by about 0.3 e at most, in perchlorates, where our DFT code's match a calculation with all the electrons."}, "notes": ["A Bader charge is not an oxidation state: in a salt it's usually smaller, and in an alloy it also counts how the atoms share the space.", "Our own script averages the atoms' charges, and gives any maximum of the density on a bond between two like atoms of a non-metal or metalloid to those atoms.", "The values leave out spin–orbit coupling.", "The remaining notes are on the crystal's structure and ground state.", "r²SCAN+U can choose the wrong magnetic order, or give one to a crystal that really has none."], "caution": "The crystal's structure or ground state is in some doubt; see the notes after the results.", "structure": {"cell": {"a": 5.44, "b": 5.966, "c": 9.378, "beta": 125.02}, "sites": [["Bi", "4e", 0.2743, 0.0626, 0.7617], ["Fe", "2a", 0, 0, 0], ["Pd", "2d", 0.5, 0, 0.5], ["O", "4e", 0.1447, 0.0401, 0.2508], ["O", "4e", 0.2517, 0.7115, 0.0582], ["O", "4e", 0.3458, 0.1677, 0.0342]], "relaxed_in": "r²SCAN+U (U = 2.5 eV on Fe)", "starting_structure": "a calculated one from the Alexandria database"}, "values": {"mean_charges_e": {"Bi": 1.98, "Fe": 1.88, "Pd": 1.21, "O": -1.18}, "mean_basin_volumes_Å3": {"Bi": 16.6, "Fe": 7.5, "Pd": 12.5, "O": 11.9}}, "ground_state": {"method": "r²SCAN+U", "program": "our DFT code", "energy_above_hull_meV_per_atom": 84, "magnetic_order": "antiferromagnetic"}, "notes_on_the_results": {"notes": ["The remaining notes are on the crystal's structure and ground state.", "The crystal has moments on Pd, which has no U, and in our tests on such compounds the gap in r²SCAN+U was typically a third of HSE06's."]}, "run_times": {"this_property": ["Our DFT code, r²SCAN+U single point with Bader charges (20 atoms, 160 k-points, spin-polarised): 99 s on 16 vCPUs (Intel Xeon)."]}}